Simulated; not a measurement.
{"formula": "CrIr3", "space_group": "Pmmn", "property": "magnetic moments under pressure", "method": {"name": "r²SCAN, from cells of slightly less and more volume with the shape and atoms relaxed, at 0 K", "program": "dft", "known_error": "In our tests of r²SCAN on three strongly magnetic metals, the net moment's fall with pressure was within 12% of the measured one in two of them, but three times too small in YFe₂, and in 29 crystals whose d ln m/d ln V was 1 or more, another meta-GGA found no magnetic order in half, and typically differed by a factor of two in the rest."}, "notes": ["The values leave out spin–orbit coupling.", "The remaining notes are on the crystal's structure and ground state.", "r²SCAN puts the magnetic metals Cr, Fe and Co too low in energy beside many of their compounds, so one that has been made can seem unstable, most of all where that element is among its competing phases.", "r²SCAN can give a metal moments that are too large, or that the real one lacks, and can choose the wrong order."], "structure": {"origin_choice": 2, "cell": {"a": 4.32, "b": 5.419, "c": 4.696}, "sites": [["Cr", "2a", 0.25, 0.25, 0.1665], ["Ir", "2b", 0.25, 0.75, 0.164], ["Ir", "4e", 0.25, 0.0012, 0.6687]], "relaxed_in": "r²SCAN", "starting_structure": "a calculated one from the Alexandria database"}, "values": {"log_moment_slope_with_log_volume": 3.37, "hydrostatic_bulk_modulus_GPa": 296}, "ground_state": {"method": "r²SCAN", "program": "dft", "energy_above_hull_meV_per_atom": 66, "magnetic_order": "antiferromagnetic"}, "notes_on_the_results": {"notes": ["With 2% less and more volume (steps of 0.02 in ln V), and the shape and atoms relaxed, in the same magnetic order, the pressure changes by +6.22 and −5.62 GPa, which is a bulk modulus of 296 GPa. Each 1% of volume changes a by 0.33%, b by 0.33% and c by 0.33%.", "The integral of the spin density's size, which is 0.76 μB per atom, changes by −7.00% when squeezed and by +6.49% when stretched, so d ln m/d ln V is 3.37.", "The remaining notes are on the crystal's structure and ground state.", "The crystal lies 66 meV per atom above another structure of this formula, one from the Materials Project in space group Pm-3m."]}, "run_times": {"this_property": ["r²SCAN relaxation in a fixed cell, 6 runs (16 atoms, 392 k-points, spin-polarised): from 40 s (3 steps) to 67 s (4 steps) on 16 vCPUs (Intel Xeon), summing to 4.9 min."]}}